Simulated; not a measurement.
{"formula": "Ce4O4Se3", "space_group": "C2/m", "property": "a calculation that gave no result", "of": {"calculation": "the phonons' Boltzmann equation", "settings": {"functional": "r2SCAN", "temperature": 300, "grain": 100}}, "method": {"name": "the phonons' Boltzmann equation, for the crystal as relaxed in r²SCAN", "program": "dft"}, "notes": ["The remaining notes are on the crystal's structure and ground state.", "A real form can lie above another if it is made at high pressure or temperature. DFT can also misrank two forms, as r²SCAN puts rutile above anatase, and hcp Co above bcc.", "r²SCAN leaves the 4f electron of trivalent Ce at the Fermi level, which can make an insulator a metal. A partly filled 4f shell has several states in r²SCAN, and a calculation can end in one that is up to 0.1 eV per atom above the lowest.", "Without a U, r²SCAN can turn an insulating oxide or halide with moments into a metal.", "r²SCAN can give a metal moments that are too large, or that the real one lacks, and can choose the wrong order."], "caution": "Some of these results are doubtful; see the notes after them.", "structure": {"cell": {"a": 12.915, "b": 4.02, "c": 8.519, "beta": 92.91}, "sites": [["Ce", "4i", 0.3333, 0, 0.8736], ["Ce", "4i", 0.3454, 0, 0.3915], ["O", "4i", 0.2466, 0, 0.6213], ["O", "4i", 0.2673, 0, 0.1298], ["Se", "2a", 0, 0, 0], ["Se", "4i", 0.0257, 0, 0.3282]], "relaxed_in": "r²SCAN", "starting_structure": "a measured one from the Crystallography Open Database"}, "ground_state": {"method": "r²SCAN", "program": "dft", "energy_above_hull_meV_per_atom": 57, "magnetic_order": "ferromagnetic", "kind_of_order_is_decided_in_this_method": false}, "notes_on_the_results": {"notes": ["The conductivity isn't settled, since the fitted force constants miss the cubic forces by 28.5%, where the limit is 25%. That is a failure of the fit, which in a magnet or a metal can come of the electrons changing their state as the atoms move.", "The remaining notes are on the crystal's structure and ground state.", "The crystal's relaxation began in space group Amm2 with 11 atoms in the primitive cell, and didn't keep that symmetry.", "The crystal lies 57 meV per atom above another structure of this formula, one built by analogy in space group Pbam.", "The magnetic order is undecided, since the lowest states are too close to rank with confidence."]}, "run_times": {"this_calculation": ["Drawing of randomly displaced supercells: 2 s on 4 vCPUs (AMD EPYC).", "r²SCAN single point, 47 runs (spin-polarised): from 4.8 min (66 atoms, 12 k-points) to 42 min (110 atoms, 3×3×3 k-mesh) on 16 vCPUs (AMD EPYC), summing to 17 h.", "r²SCAN single point, 21 runs (spin-polarised): from 16 min (110 atoms, 20 k-points) to 45 min (110 atoms, 40 k-points) on 32 vCPUs, summing to 8.0 h.", "phono3py, harmonic phonons, after a fit of force constants to given forces (11 atoms, 910 q-points): 59 s on 16 vCPUs (AMD EPYC).", "Together these used 520 vCPU-hours."]}}